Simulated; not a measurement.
{"formula": "Bi3AuS5", "space_group": "C2/m", "property": "effective masses", "method": {"name": "r²SCAN+rVV10 without spin–orbit coupling or phonons, as the bare bands' conductivity masses, averaged over each edge's carriers at 300 K", "program": "The DFT code and BoltzTraP2 26.3.1"}, "notes": ["A carrier's mass is the harmonic mean over directions.", "The distance to the next band is the least at one k-point, among the states within 0.1 eV of the edge.", "A density-of-states mass gives the effective density of states at 300 K, and can lie under the conductivity mass where a band isn't parabolic.", "Spin–orbit coupling on its heavy atoms can change the masses markedly.", "Coordinates of k are in the reciprocal axes of the conventional cell.", "The remaining notes are on the crystal's structure and ground state.", "Without spin–orbit coupling, the gap in r²SCAN+rVV10 of a compound of Pb, Bi or Po can be far wider than the real one, as it is in PbTe and Bi₂Te₃.", "With spin–orbit coupling a gap in r²SCAN+rVV10 is usually too narrow, so it needn't be nearer the real one than the gap without."], "caution": "Some of these results are doubtful; see the notes after them.", "values": {"electron_mass_mₑ": 0.33, "electron_masses_by_direction_mₑ": {"along b": 0.2, "at 19° from [101]": 0.3, "at 11° from [10−1]": 1.3}, "electron_density_of_states_mass_mₑ": 0.35, "effective_density_of_conduction_states_at_300_K_per_cm3": 5.2e+18, "conduction_bottom_at": "zone-boundary point k = (1, 0, −0.5)", "distance_to_the_next_conduction_band_eV": 0.26, "hole_mass_mₑ": 0.34, "hole_masses_by_direction_mₑ": {"at 17° from [101]": 0.26, "along b": 0.35, "at 8° from [10−1]": 0.49}, "hole_density_of_states_mass_mₑ": 0.3, "effective_density_of_valence_states_at_300_K_per_cm3": 4e+18, "valence_top_at": "zone-boundary point k = (1, 0, −0.5)", "distance_to_the_next_valence_band_eV": 0.89}, "structure": {"cell": {"a": 13.878, "b": 4.046, "c": 16.172, "beta": 96.01}, "sites": [["Bi", "4i", 0.0475, 0, 0.2768], ["Bi", "4i", 0.2153, 0, 0.609], ["Bi", "4i", 0.2861, 0, 0.1059], ["Au", "2a", 0, 0, 0], ["Au", "2d", 0, 0.5, 0.5], ["S", "4i", 0.0641, 0, 0.8713], ["S", "4i", 0.1694, 0, 0.4323], ["S", "4i", 0.3252, 0, 0.758], ["S", "4i", 0.3374, 0, 0.9569], ["S", "4i", 0.4373, 0, 0.3597]], "relaxed_in": "r²SCAN+rVV10", "starting_structure": "a guess, made by putting other elements into another crystal's structure, and relaxing or resizing it with learned potentials"}, "ground_state": {"method": "r²SCAN+rVV10", "program": "dft", "energy_above_hull_meV_per_atom": 45, "magnetic_order": "none"}, "notes_on_the_results": {"notes": ["Spin–orbit coupling may invert these bands, which would make these masses false."], "on_the_method": {"known_error": "Spin–orbit coupling takes much of this crystal's gap, so these masses can be far off, which our tests don't cover."}}, "run_times": {"this_property": ["r²SCAN+rVV10 single point with band energies, 6 runs (18 atoms, 54 k-points): from 15 s (bands at 39 k-points) to 52 s (bands at 174 k-points) on 16 vCPUs (AMD EPYC), summing to 3.2 min.", "BoltzTraP2, band interpolation and Boltzmann transport (18 atoms, 3 bands, 679 irreducible k-points): 15 s on 4 vCPUs (Intel Xeon).", "Together these used 53 vCPU-minutes."]}}